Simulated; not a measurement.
{"formula": "SbCNS3F6", "space_group": "P-1", "property": "orbital make-up of the electronic states", "method": {"name": "r²SCAN+rVV10, with Löwdin's projections of the states", "program": "our DFT code", "known_error": "In our tests on 61 crystals, our DFT code and VASP agreed within 0.05 eV on a centre and 1 point on a share nine times in ten, but another choice of orbitals often changes a share by 10 to 60% of itself, and typically moves a centre by 0.1 eV, or by 0.3 for an early metal's d and 0.7 for a metal's p."}, "notes": ["Our DFT code projects the states on free atoms' orbitals, made orthogonal by Löwdin's method, and our own script averages over energy, so counts and shares are approximate.", "A shell's centre is the mean energy of the middle 80% of its filled states, over all its element's atoms, and its marks are the means around their 10% and 90% points. Its count includes its share of the bonds, so a formally empty shell has one too.", "Energies are from the valence-band top, and states are counted down to −12 eV, or −17 for Sb 5s. A shell may have gaps between its marks, so its centre is a mean and needn't be a level. Weight in a distant band can pull a mark far out, and the centre too.", "The shares of the highest filled and the lowest empty state are means over any states that are degenerate with them. Those within 0.3 eV can differ, since a flatter band nearby can outweigh that state.", "The rest of the states lies in shells that aren't named, such as most elements' outer s, or in no orbital, as between the atoms.", "These states are calculated without spin–orbit coupling, which would split Sb 5p.", "The remaining notes are on the crystal's structure and ground state.", "A non-collinear magnetic order, of which none was calculated, may be lower.", "r²SCAN+rVV10 can choose the wrong magnetic order, or give one to a crystal that really has none."], "caution": "Some of these results are doubtful; see the notes after them.", "structure": {"cell": {"a": 5.178, "b": 8.153, "c": 9.207, "alpha": 98.59, "beta": 93.81, "gamma": 106.04}, "sites": [["Sb", "2i", 0.0185, 0.1506, 0.2696], ["C", "2i", 0.4921, 0.4548, 0.9251], ["N", "2i", 0.3435, 0.4841, 0.82], ["S", "2i", 0.3274, 0.3931, 0.6526], ["S", "2i", 0.3184, 0.6928, 0.1028], ["S", "2i", 0.4123, 0.7609, 0.3256], ["F", "2i", 0.0258, 0.9169, 0.2192], ["F", "2i", 0.0303, 0.3867, 0.3293], ["F", "2i", 0.1467, 0.9023, 0.5597], ["F", "2i", 0.1854, 0.2091, 0.1009], ["F", "2i", 0.3228, 0.9036, 0.8404], ["F", "2i", 0.3628, 0.2071, 0.3845]], "relaxed_in": "r²SCAN+rVV10", "starting_structure": "a measured one from the Crystallography Open Database"}, "values": {"filled_shells": {"Sb 5s": {"electrons_per_atom": 0.6, "centre_eV": -9.58, "lower_mark_eV": -9.7, "upper_mark_eV": -9.4}, "Sb 5p": {"electrons_per_atom": 0.8, "centre_eV": -6.42, "lower_mark_eV": -6.7, "upper_mark_eV": -5.0}, "C 2p": {"electrons_per_atom": 2.1, "centre_eV": -6.57, "lower_mark_eV": -11.2, "upper_mark_eV": -2.5}, "N 2p": {"electrons_per_atom": 3.2, "centre_eV": -4.81, "lower_mark_eV": -8.4, "upper_mark_eV": -2.4}, "S 3p": {"electrons_per_atom": 3.5, "centre_eV": -4.33, "lower_mark_eV": -8.2, "upper_mark_eV": -1.3}, "F 2p": {"electrons_per_atom": 5.6, "centre_eV": -4.35, "lower_mark_eV": -6.7, "upper_mark_eV": -3.2}}, "shares_within_0.3_eV_of_the_valence_band_top_percent": {"S 3p": 86, "N 2p": 6, "C 2p": 4, "F 2p": 2, "the rest": 1}, "shares_within_0.3_eV_of_the_conduction_band_bottom_percent": {"S 3p": 88, "N 2p": 5, "C 2p": 4, "F 2p": 1, "the rest": 1}, "shares_of_the_highest_filled_state_percent": {"S 3p": 82, "N 2p": 11, "C 2p": 3, "F 2p": 2, "the rest": 1}, "shares_of_the_lowest_empty_state_percent": {"S 3p": 86, "N 2p": 7, "C 2p": 5, "F 2p": 1, "the rest": 2}}, "ground_state": {"method": "r²SCAN+rVV10", "program": "our DFT code", "energy_above_hull_meV_per_atom": 87, "magnetic_order": "antiferromagnetic"}, "notes_on_the_results": {"notes": ["What a shell has below the lowest energy that is counted, as in the 2s bands of N, O and F, is left out, so its count can be short. That limit may run through a band here, so the marks and centres of C 2p may depend on it.", "The remaining notes are on the crystal's structure and ground state.", "Its volume ends 8% smaller and its cell's a ends 8% shorter than in the measured structure from which it began. The calculation leaves out thermal and zero-point expansion.", "Where a spin is spread over several atoms, as here, the gap in r²SCAN+rVV10 was typically about half of HSE06's in our tests."]}, "run_times": {"this_property": ["Our DFT code, r²SCAN+rVV10 single point with density of states (48 atoms, 4×4×4 k-mesh, 294-point k-mesh for the density of states, spin-polarised): 10 min on 16 vCPUs (AMD EPYC)."]}}